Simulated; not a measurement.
{"formula": "Ra2SrSe3", "space_group": "P-3m1", "property": "point defect", "of": {"defect": "F on Se's site", "site": ["Se", "2d", "1/3", "2/3", 0.8514]}, "method": {"name": "r²SCAN+rVV10 supercell at one k-point, searched from several starting structures in PBEsol, corrected for its size, and set against HSE06's band edges", "program": "VASP 6.6.1, with our DFT code for the band edges and the permittivity, and pydefect 0.10.1 for the correction", "known_error": "Twenty donors' levels were 0.15 eV from measured ones on average, but the seven deeper than 0.1 eV were 0.4 off and the worst 1.4; formation energies were 0.5 eV off for Schottky and Frenkel pairs, nearly all in halides, and a like calculation of neutral oxygen vacancies was 0.8 eV off."}, "notes": ["Charges from +1 to −1 were calculated, in a supercell of 54 atoms whose images lie 14.0 Å apart. There, at one mean-value k-point, away from Γ, VASP relaxed eleven defect structures with PBEsol, and then, with r²SCAN+rVV10, the best at each charge that the defect held. A relaxation stops, often at its first step in the second functional, once it is predicted to gain under 4 meV more in the first or 8 meV in the second, and that gain is counted. One that runs out of steps may have up to 50 meV left. The size correction (after Kumagai and Oba) uses a static permittivity of 11.4 to 11.6 by axis. Of two sites it is on the one that is lowest at a charge of +1, by 0.24 eV in PBEsol. Its other charges were started only there, and on another site its levels may differ.", "The remaining notes are on the crystal's structure and ground state.", "Nearly all the compounds of Ra from which the hull is built are copies of like elements' compounds, so a missing competing phase is likelier than usual.", "The gap in r²SCAN+rVV10 is typically 20 to 30% too narrow, by our tests.", "With spin–orbit coupling a gap in r²SCAN+rVV10 is usually too narrow, so it needn't be nearer the real one than the gap without."], "caution": "Some of these results are doubtful; see the notes after them.", "values": {"host_band_gap_eV": 2.96, "stable_charges": [1, 0], "transition_levels": [{"charges": "+1/0", "above_valence_band_eV": 2.92, "below_conduction_band_eV": 0.04, "kind": "shallow donor"}], "formation_energy_with_fermi_level_at_valence_band_top_eV": {"+1": -1.74, "0": 1.17}, "formation_energy_with_fermi_level_in_mid_gap_eV": -0.26, "growth_for_these_energies": {"favours_the_defect": "most", "chemical_potentials_from_elements_at_0_K_eV": {"F": -6.29, "Se": -4.5}, "in_equilibrium_with": ["the phases into which the crystal would decompose, in its place", "elemental Ra", "solid RaSe (structure by analogy)", "solid SrSe from the Materials Project", "solid SrF₂ from the Materials Project"]}}, "structure": {"cell": {"a": 4.67, "c": 11.512}, "sites": [["Ra", "2d", "1/3", "2/3", 0.3243], ["Sr", "1a", 0, 0, 0], ["Se", "1b", 0, 0, 0.5], ["Se", "2d", "1/3", "2/3", 0.8514]], "relaxed_in": "r²SCAN+rVV10", "starting_structure": "a guess, made by putting other elements into another crystal's structure, with its cell estimated from like compounds, by learned potentials and a fit to DFT's volumes"}, "ground_state": {"method": "r²SCAN+rVV10", "program": "our DFT code", "energy_above_hull_meV_per_atom": 22, "magnetic_order": "none"}, "notes_on_the_results": {"notes": ["Aligned by the mean electrostatic potential, HSE06's valence-band top lies 0.33 eV below r²SCAN+rVV10's, and its conduction-band bottom 0.16 eV above r²SCAN+rVV10's, whose gap is 2.46 eV with the supercell's settings. These values leave out spin–orbit coupling, which narrows the ground state's gap by 0.14 eV. Unless it is said below, a deep level stays put while those edges move, so its depth changes by that edge's shift.", "The level (+1/0) is shallow: no deeper state of its electron was found by a search that began in PBEsol, and a hydrogen-like model with a calculated band mass of 0.42 free-electron masses binds it by roughly 0.043 eV.", "At a charge of +1, it has 3 Ra at 2.74 Å, where Se had 3 Sr at 3.19 Å and 3 Ra at 3.37 Å (of which 3 Sr are now 4.14 Å away), and lies 1.1 Å off the site.", "These energies put the crystal 22 meV per atom above its competing phases of other formulas, which is within the functional's error, so it is taken as level with them, which narrows the chemical potentials' range or fixes them.", "At a charge of −1 the extra electrons spread widely from each of the search's usual starting structures that settled in PBEsol, whose conduction band lies too low. So four distorted starting structures were relaxed again at a k-point where that band lies 0.29 eV higher. None gave a settled structure with those electrons localised in the gap. A DX centre isn't ruled out.", "F₂ is taken as no richer than at 1000 K and 1 bar, and all else is at 0 K. With the Fermi level less than 1.74 eV above the valence-band top its energy is below zero, so it would form until it had pushed the Fermi level back.", "Only the nearest neighbours are listed, so longer bonds may be left out. HSE06 often makes so wide a gap too narrow, by a few tenths of an eV or, in the widest, by over 2 eV, so levels may lie further from one edge or both than is given, and one just inside the true gap may be missed. The edges' error also passes into the formation energies of charged states, and of those with a shallow or localised carrier."]}, "run_times": {"this_property": ["Our DFT code, r²SCAN single point, 2 runs (6 atoms): 9 s (50 k-points) and 15 s (243 k-points) on 4 vCPUs (Intel Xeon).", "Our DFT code, r²SCAN single point with band energies, 3 runs (6 atoms): from 8 s (72 k-points, bands at 4 k-points) to 17 s (50 k-points, bands at 52 k-points) on 4 vCPUs (Intel Xeon), summing to 38 s.", "Our DFT code, HSE06 single point with band energies (6 atoms, 50 k-points, bands at 1 k-point): 1.7 min on 16 vCPUs (Intel Xeon).", "Our DFT code, r²SCAN DFPT Γ-point phonons, permittivity and Born charges with their ground state (6 atoms, 72 k-points, 72-point k-mesh for the field's response in a reduced basis, 400-point k-mesh for the sum of the electric susceptibility): 3.1 min on 16 vCPUs (Intel Xeon).", "pydefect, finite-size charge corrections, 10 runs: 2 to 3 s each on 4 vCPUs (AMD EPYC), summing to 29 s.", "Its runs, timed or not, include those on the perfect crystal, and any on an element, but not those behind its hull of competing phases."]}}